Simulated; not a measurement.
{"fragment": "Ti(NH)F2", "formula": "TiHNF2", "face": "TiN(100)", "about": "Part of a network of reactions for the thermal atomic layer deposition of TiN on itself. The slab was cut from the crystal at rev-vdW-DF2's lattice (a = 4.230 Å), and is 6.4 Å thick, with its lowest 50% of atoms held and N and Ti outermost. In rev-vdW-DF2 it had the lowest surface energy of 6 endings with the film's own formula, of 6 low-index faces that aren't polar, each in its smallest cell. In rev-vdW-DF2's tests of this slab with Cl, CO and an adatom, a finer k-mesh than the energies' moved an energy of adsorption by up to 0.03 eV (1.4%), a wider cell (where the site was the same) by 0.010 eV (0.5%), and more held layers by 0.12 eV (6.2%), where the percentages are of those energies' mean size. Its low work function can bring the program's warning of density in the vacuum, but 7.5 Å more vacuum moved the energies of NH₃, NH₂ and Br by under 0.001 eV (0.1% of their binding). Vibrations are taken on a rigid slab, so by the reduced mass the stretch of a bond to one of its N, other than H's, can be a quarter or more too low.", "method": "Plane-wave PAW DFT. rev-vdW-DF2 made the structures and vibrations, from starts that learned potentials proposed, and r²SCAN+rVV10, optB88-vdW and RPBE are single points on those structures. optB88-vdW is close kin to rev-vdW-DF2, so their agreement shows little, and RPBE has no dispersion, so it binds large fragments too weakly. A star marks what is adsorbed. Each fragment is alone in its cell on a clean face, where a film that grows is crowded and rough. Energies are electronic, with no zero-point energy unless they say so. The slab is Ti48N48, with its lowest 48 atoms held, in a cell of 1.07 nm² by 22.5 Å, with a dipole correction. Its k-mesh is 2×2 shifted for structures and 3×3 for energies, which are extrapolated from a Gaussian smearing of 0.2 eV. Each energy had a search for lower electronic states. rev-vdW-DF2's also tested for a magnet, and the other methods have spin only where it found one. Free molecules and solids were relaxed in rev-vdW-DF2 too, in cells and meshes of their own, and each method has one cutoff for them and the slab. Atoms count as bonded within 1.22 times the sum of their covalent radii plus 0.1 Å, and hollows of different stacking aren't told apart. Wavenumbers are with the slab held still, so by the reduced mass the stretch of a bond to one of its atoms is too low, by up to about half where that atom is much the lighter.", "search": "The learned potential PET-MAD relaxed 112 starts, which were made by docking it at random sites. It then tried 64 changes to the lowest. Another learned potential relaxed 144 more starts. DFT relaxed 4 of the proposed structures.", "known_errors": ["Against 9 binding energies of H, O and small molecules on Ru, Rh and Ir, derived from measurements, the mean absolute error was 0.33 eV (29% of the mean size) in rev-vdW-DF2, 0.49 (43%) in r²SCAN+rVV10, 0.33 (29%) in optB88-vdW and 0.29 (25%) in RPBE. In rev-vdW-DF2, all of them were too strong. RPBE's error is mostly that of NH₃ and two alkanes, which it binds too weakly or not at all. In rev-vdW-DF2, 7 differences between them of over 0.2 eV (0.61 on average) were 25% off, and 100% had the right sign. So rev-vdW-DF2 missed our pass mark (0.2 eV and 25%, with differences under 50% off and 85% right in sign). Trends between faces are barely tested. No measured case had a halogen, a precursor or a large ligand, or was on Mo or a compound.", "In all 26 whole reactions that were checked against tabulated enthalpies (of metal halides, carbonyls and RuO₄), all four methods put the way from the gaseous precursor to the film too far uphill, by a mean 1.6 to 1.9 eV a molecule (47% to 57% of the mean size). Their spread doesn't show this error, and how it's shared among the steps is unknown.", "A random 75 early fragments were searched again, about three times as hard and from another seed. In rev-vdW-DF2 that found a state over 0.1 eV lower (3% of a mean formation energy) in 6 of them, by at most 0.8 eV. The larger ones among them had had about 50 to 65 starts on PET-MAD, where later ones have 112."], "formation_energy_eV": {"reaction": "Ti(solid) + 2 HF(g) + NH3(g) → Ti(NH)F2* + 2 H2(g)", "rev-vdW-DF2": -4.87, "r²SCAN+rVV10": -5.28, "optB88-vdW": -5.22, "RPBE": -3.94, "range": "1.34 eV, 28% of their mean size (0.41 eV without RPBE)", "signs": "agree"}, "in_rev-vdW-DF2": {"bonded": "Ti to 1 N and 4 Ti; F to 1 Ti; N to 1 Ti", "bonds_to_the_slab_Å": {"Ti1–N(s)": [1.97], "Ti1–Ti(s)": [2.84, 2.91, 3.27, 3.28], "F2–Ti(s)": [2.15], "N4–Ti(s)": [2.07]}, "own_bonds_Å": {"Ti1–F2": 1.91, "Ti1–F3": 1.82, "Ti1–N4": 1.81, "N4–H5": 1.02}, "bader_charge_e": -0.41, "bader_charges_e": {"Ti1": 1.96, "F2": -0.73, "F3": -0.7, "N4": -1.3, "H5": 0.36}, "work_function_eV": {"clean": 3.17, "with_it": 3.79}, "d_band_centre_of_the_bonded_atoms_when_clean_eV": 0.79, "largest_move_of_a_slab_atom_Å": 0.21, "wavenumbers_cm-1": "63 78 120 143 181 228 254 291 356 405 527 572 662 756 3436", "poses_and_their_eV_above_it_on_the_structures_mesh": [["Ti to 1 N and 4 Ti; F to 1 Ti; N to 1 Ti", 0.0], ["Ti to 1 N and 4 Ti; F to 1 Ti (×2); N to 1 Ti", 0.05], ["Ti to 1 N and 4 Ti; F to 1 Ti (×2); N to 1 Ti", 0.08]], "structure_Å": "Ti1 0.00 0.00 2.06; F2 1.91 0.13 2.09; F3 -0.79 -1.29 3.07; N4 -0.63 1.70 2.11; H5 -1.08 2.34 2.77; Ti(s) -0.62 1.90 0.04; Ti(s) 1.99 0.18 -0.06; Ti(s) -2.33 -0.68 -0.14; Ti(s) 0.25 -2.41 -0.15; N(s) -0.18 -0.26 0.12"}, "run_times": ["a search for a fragment's poses with the learned potential PET-MAD (101 atoms): 326 s on 16 vCPUs (AMD EPYC).", "relaxations with a learned potential, and not DFT (101 atoms): 20 s on one shared H100.", "rev-vdW-DF2 relaxation of a slab, 5 runs (96 to 101 atoms): 72 to 559 s each on 16 vCPUs (AMD EPYC, Intel Xeon).", "rev-vdW-DF2 single point on a slab, with a search for lower electronic states, 4 runs (96 to 101 atoms): 50 to 510 s each on 16 vCPUs (AMD EPYC, Intel Xeon).", "r²SCAN+rVV10 single point on a slab, with a search for lower electronic states, 2 runs (96 to 101 atoms): 131 to 132 s each on 16 vCPUs (AMD EPYC).", "optB88-vdW single point on a slab, with a search for lower electronic states, 2 runs (96 to 101 atoms): 57 to 105 s each on 16 vCPUs (AMD EPYC, Intel Xeon).", "RPBE single point on a slab, with a search for lower electronic states, 2 runs (96 to 101 atoms): 47 to 49 s each on 16 vCPUs (AMD EPYC, Intel Xeon).", "rev-vdW-DF2 force constants of an adsorbate by finite differences in the DFT code (101 atoms): 393 s on 16 vCPUs (AMD EPYC)."]}